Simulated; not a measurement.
{"formula": "PdAsS", "space_group": "Pmn2_1", "property": "plasma frequency and Fermi velocity", "method": {"name": "r²SCAN", "program": "The DFT code and BoltzTraP2 26.3.1", "known_error": "In our tests on 28 metals, its plasma frequencies missed the measured ones by 13% in the median and were mostly too high, most of all in the magnets Fe and FeSn, at 1.7 and 2.6 times the measured."}, "notes": ["BoltzTraP2 interpolated the bands from 756 irreducible k-points. The sums over the Fermi surface are at 300 K, without spin–orbit coupling. The plasma frequency is Drude's, unscreened. All electrons are taken to have one mean free path λ, which isn't calculated. Correlations that make electrons heavier are left out."], "caution": "The crystal's structure or ground state is in some doubt; see the notes after the results.", "values": {"plasma_frequency_eV": 3.99, "rms_fermi_velocity_1e5_m_per_s": 4.39, "resistivity_times_mean_free_path_1e-16_ohm_m2": 15.3, "lowest_plasma_frequency_eV": 3.68, "highest_plasma_frequency_eV": 4.4, "resistivity_times_mean_free_path_along_best_axis_1e-16_ohm_m2": 12.6, "resistivity_times_mean_free_path_along_worst_axis_1e-16_ohm_m2": 18.7}, "structure": {"cell": {"a": 3.814, "b": 4.897, "c": 5.932}, "sites": [["Pd", "2a", 0, 0.2461, 0], ["As", "2a", 0, 0.0543, 0.3863], ["S", "2a", 0, 0.4286, 0.612]], "relaxed_in": "r²SCAN", "starting_structure": "a calculated one from the Alexandria database"}, "ground_state": {"method": "r²SCAN", "program": "dft", "energy_above_hull_meV_per_atom": 26, "magnetic_order": "none"}, "notes_on_the_results": {"notes": ["The plasma frequency is 4.40 eV along c, 3.86 along a and 3.68 along b, with a root mean square of 3.99. On their own k-mesh, these sums have 0.58 states per eV and atom at the Fermi level.", "The resistivity times λ is 12.6 × 10⁻¹⁶ Ω m² along c, 15.8 along a and 18.7 along b, with a harmonic mean of 15.3.", "The remaining notes are on the crystal's structure and ground state.", "The crystal lies 26 meV per atom above another structure of this formula, a measured one (COD 9012262) in space group P2_13."]}, "run_times": {"this_property": ["r²SCAN single point with band energies (6 atoms, 400 k-points, bands at 120 k-points): 37 s on 4 vCPUs (Intel Xeon).", "r²SCAN single point with band energies, 4 runs (6 atoms, 400 k-points): from 8 s (bands at 320 k-points) to 18 s (bands at 756 k-points) on 16 vCPUs, summing to 56 s.", "BoltzTraP2, band interpolation and Boltzmann transport, 3 runs (6 atoms, 3 bands): from 4 s (120 irreducible k-points) to 6 s (756 irreducible k-points) on 4 vCPUs (Intel Xeon), summing to 14 s.", "Together these used 18 vCPU-minutes."]}}